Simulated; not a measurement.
{"material": "amorphous Si₆₈Ca₂₆Mg₆ oxide", "nominal_atomic_percent": {"Ca": 9.7, "Mg": 2.24, "O": 62.69, "Si": 25.37}, "how_its_cells_were_made": "The learned potential PET-MAD-S 1.6 cooled 6 melts of about 100 atoms (starting temperature 3500 to 4200 K) at 77 to 93 K/ps, with its pressure corrected to DFT's, to 45% of their starting temperature, and then to 300 K in a few ps. VASP, in r²SCAN+rVV10 without spin, then relaxed each glass's atoms and volume at 0 K. Springs kept the hot anions from pairing. So fast a quench leaves more disorder than a real glass has, and the composition may really crystallise or unmix.", "cell": "Number 4 of 6. One cell's values scatter about the glass's.", "atoms_in_the_cell": {"Ca": 10, "Mg": 2, "O": 64, "Si": 26}, "structure": {"method": "A learned potential's quench, last relaxed in r²SCAN+rVV10 by our DFT code.", "cubic_cell_side_angstrom": 11.03, "positions_angstrom": {"Ca": [[10.94, 7.79, 2.27], [5.11, 0.56, 9.63], [1.04, 4.24, 5.26], [1.85, 2.31, 9.05], [7.26, 2.79, 7.75], [2.12, 10.93, 1.71], [9.44, 8.05, 7.68], [1.74, 10.0, 5.82], [10.6, 4.27, 2.03], [8.62, 0.9, 1.42]], "Mg": [[4.75, 9.11, 4.28], [9.32, 5.26, 5.48]], "O": [[3.85, 2.88, 5.28], [3.86, 1.97, 2.68], [3.63, 8.08, 5.53], [3.6, 4.24, 1.32], [4.31, 3.68, 8.13], [10.66, 10.88, 0.92], [9.66, 10.77, 7.25], [7.09, 3.28, 1.17], [8.13, 7.97, 9.68], [4.41, 9.74, 2.52], [10.21, 6.02, 0.84], [6.04, 7.64, 7.29], [10.45, 1.48, 9.18], [6.45, 9.76, 8.86], [6.56, 8.79, 4.49], [3.94, 10.54, 0.12], [0.21, 8.26, 6.5], [8.47, 7.83, 2.91], [0.88, 8.72, 4.08], [1.61, 4.28, 3.06], [9.79, 2.72, 0.49], [2.1, 6.4, 1.61], [9.98, 8.35, 0.25], [9.82, 6.27, 9.32], [10.74, 9.89, 9.36], [0.25, 3.93, 9.55], [3.69, 5.27, 6.2], [5.41, 1.43, 7.45], [1.26, 0.35, 7.74], [4.07, 8.72, 8.69], [10.37, 6.54, 4.4], [9.0, 3.74, 9.0], [2.46, 6.98, 7.62], [6.05, 4.33, 10.0], [8.02, 10.44, 2.82], [10.2, 3.65, 4.29], [5.18, 0.76, 4.76], [8.47, 10.37, 10.6], [1.62, 8.87, 1.16], [8.18, 3.43, 5.82], [3.85, 5.73, 3.49], [6.35, 5.13, 7.58], [4.4, 6.18, 9.2], [2.19, 7.31, 10.13], [6.27, 9.31, 0.4], [8.24, 6.55, 6.43], [2.56, 0.56, 4.44], [6.13, 6.55, 2.58], [5.11, 10.03, 6.64], [10.54, 4.97, 7.06], [4.86, 2.31, 0.2], [2.31, 2.0, 0.43], [7.01, 1.86, 9.95], [1.64, 6.42, 5.24], [9.59, 1.17, 5.05], [5.97, 6.02, 5.14], [8.95, 9.52, 5.08], [8.24, 5.09, 2.76], [2.04, 3.3, 7.07], [7.39, 0.42, 6.2], [4.12, 7.9, 0.68], [7.82, 6.6, 0.59], [5.91, 4.06, 3.42], [8.12, 2.49, 3.31]], "Si": [[4.7, 9.41, 0.99], [3.8, 1.55, 4.28], [6.3, 2.97, 10.84], [10.22, 4.87, 8.6], [9.02, 2.65, 4.7], [9.27, 6.9, 10.83], [7.7, 6.59, 2.19], [2.96, 6.75, 6.09], [2.77, 5.15, 2.4], [5.43, 5.61, 3.69], [10.07, 9.9, 10.86], [7.32, 9.25, 10.21], [5.41, 8.98, 7.83], [3.26, 7.31, 8.95], [10.84, 0.11, 8.33], [6.68, 6.37, 6.54], [0.4, 7.54, 5.07], [3.51, 3.72, 6.66], [5.22, 4.91, 8.75], [10.03, 2.85, 9.98], [7.9, 9.19, 3.77], [8.89, 10.95, 5.81], [7.29, 3.74, 2.69], [5.76, 0.46, 6.24], [2.51, 7.67, 0.66], [3.57, 2.62, 1.2]]}}, "density": {"method": "The volume that VASP's r²SCAN+rVV10 gave after the learned potential's quench.", "known_error": "It was 4% from the measured density (root mean square) in 45 oxide glasses and dense films.", "g_per_cm3": 2.73}, "thermal_conductivity": {"method": "Calculated by the harmonic theory of Allen and Feldman, in r²SCAN+rVV10 without spin, by our plane-wave PAW DFT code. That relaxed the cell's atoms again at its volume, to 0.003 eV/Å, and found its force constants by perturbation theory, at 500 eV and Γ. They were interpolated to 4×4×4 wavevectors, with the long-ranged forces of the Born charges. A mode's diffusivity sums its couplings to the others by the heat flux, and we gave that sum's delta function a Gaussian's standard deviation of 1.3 meV, which is four spacings of the lower half of the modes. The modes have Bose–Einstein statistics, and the structure is frozen at every temperature. Anharmonicity, the long free paths of sound waves, any electrons' heat and a film's interfaces are left out.", "known_error": "It usually reads low, and it failed its check on films. For about 55 bulk oxide glasses at room temperature, it gave a median 0.8 of the measured value, and 0.65 to 1.1 for eight in ten. About a quarter of those were measured as diffusivities, which we multiplied by our own heat capacities. For 19 oxide and nitride films the median was 0.8 too, but that range was 0.5 to 1.6, and it predicted the changes between one laboratory's films no better than assuming none. In–Zn and In–Ga–Zn oxides read 0.45 to 0.75, and no oxide of Hf or Zr could be checked. Other temperatures are nearly unchecked, and the cold values can be much lower still, as Si₃N₄'s was at 100 K.", "at_300_k_w_per_m_k": 0.908, "along_x_y_and_z_at_300_k_w_per_m_k": [0.665, 0.955, 1.1], "by_temperature_w_per_m_k": {"100 K": 0.48, "150 K": 0.653, "200 K": 0.768, "250 K": 0.849, "300 K": 0.908, "400 K": 0.989, "500 K": 1.04, "600 K": 1.07}}, "dielectric_response": {"method": "Perturbation theory in r²SCAN+rVV10 by our DFT code, on a shifted 2×2×2 mesh, with the ions' part from the harmonic modes at Γ. One soft mode can dominate that part in a cell.", "known_error": "These weren't themselves checked against measurements. In 356 oxide cells both constants were a median 2% above those of a method in VASP, whose static constant erred by about 25% against measured oxides. That one was 1.6 to 1.8 times too high for five of nine films with much La or Zr, and only 0.4 to 0.6 of the four highest measured constants, those of Nb₂O₅, SrTa₂O₆, LaLuO₃ and a bismuth borate.", "electronic_dielectric_constant": 2.56, "static_dielectric_constant": 7.55, "mean_born_charges_e": {"Ca": 2.38, "Mg": 2.03, "O": -1.73, "Si": 3.18}}, "run_times": ["r²SCAN+rVV10 relaxation, perturbation theory with a field and Allen–Feldman sums in our DFT code (102 atoms): 458 s on 16 vCPUs (AMD EPYC)."]}